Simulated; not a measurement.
{"formula": "AgPuRuO6", "space_group": "C2/c", "property": "electric field gradients and quadrupole couplings", "method": {"name": "r²SCAN+U (U = 1 eV on Pu)", "program": "dft", "known_error": "In our tests on 74 crystals, none a known magnet or with a U, 83 quadrupole couplings lay typically 10% from the measured ones, but small ones can be far off, and in four salts with nearly degenerate d orbitals Fe's Mössbauer splittings were mostly 1.6 to 3 times too large."}, "notes": ["The gradients are for atoms at rest. Vzz is the tensor's principal value of largest size. A coupling is the size of eQVzz/h, for the isotope's tabulated quadrupole moment Q (Stone, IAEA, INDC(NDS)-0833, 2021). A site's number counts its element's sites in the structure's order.", "Spin–orbit coupling is left out, which can move the gradients at and beside Pu. In our tests it moved some heavy elements' by next to nothing, and Bi's in Bi₂Se₃ by over half.", "The gradients are those of the magnetic state, whose order, uneven filling of the orbitals or slight distortion can give a site a gradient or an asymmetry that the structure's symmetry forbids. Where it makes a site's atoms differ, the largest is given. An NQR line leaves out the hyperfine field of that order, which would split it.", "The remaining notes are on the crystal's structure and ground state.", "The magnetic orders were compared without spin–orbit coupling, which is strong on Ru, and can change which is lowest.", "r²SCAN+U can choose the wrong magnetic order, or give one to a crystal that really has none."], "caution": "Some of these results are doubtful; see the notes after them.", "values": {"sites": {"Ag": {"Vzz_1e21_V_per_m2": -4.04, "asymmetry": 0.48}, "Pu": {"Vzz_1e21_V_per_m2": null}, "Ru": {"Vzz_1e21_V_per_m2": -4.21, "asymmetry": 0.06, "isotope": "101Ru", "quadrupole_coupling_size_MHz": 46.9, "highest_NQR_line_MHz": 14.1}, "O1": {"Vzz_1e21_V_per_m2": -7.0, "asymmetry": 0.85, "Vzz_axis": "at 86° to its shortest bond (to Ru)", "isotope": "17O", "quadrupole_coupling_size_MHz": 4.33, "highest_NQR_line_MHz": 1.17}, "O2": {"Vzz_1e21_V_per_m2": -4.7, "asymmetry": 0.79, "Vzz_axis": "at 86° to its shortest bond (to Pu)", "isotope": "17O", "quadrupole_coupling_size_MHz": 2.91, "highest_NQR_line_MHz": 0.797}, "O3": {"Vzz_1e21_V_per_m2": 7.83, "asymmetry": 0.75, "Vzz_axis": "at 30° to its shortest bond (to Ru)", "isotope": "17O", "quadrupole_coupling_size_MHz": 4.84, "highest_NQR_line_MHz": 1.34}}}, "structure": {"cell": {"a": 5.165, "b": 9.941, "c": 9.347, "beta": 90.61}, "sites": [["Ag", "4a", 0, 0, 0], ["Pu", "4e", 0, 0.3013, 0.25], ["Ru", "4e", 0, 0.6242, 0.25], ["O", "8f", 0.1583, 0.49, 0.3604], ["O", "8f", 0.1795, 0.2213, 0.8576], ["O", "8f", 0.2017, 0.1446, 0.3722]], "relaxed_in": "r²SCAN+U (U = 1 eV on Pu)", "starting_structure": "a calculated one from the Alexandria database"}, "ground_state": {"method": "r²SCAN+U", "program": "dft", "energy_above_hull_meV_per_atom": 90, "magnetic_order": "antiferromagnetic"}, "notes_on_the_results": {"notes": ["In 10²¹ V/m², Vzz comes out as −43.7 (asymmetry 0.74) at Pu. That isn't given as a value, since the f shell may be partly filled, and this calculation can't be relied on for which of its orbitals are filled.", "By Löwdin's projections, O1's p orbital along the axis of Vzz holds 1.70 electrons, and the two across it 1.55 each on average; O2's p orbital along the axis of Vzz holds 1.62 electrons, and the two across it 1.53 each on average; O3's p orbital along the axis of Vzz holds 1.51 electrons, and the two across it 1.66 each on average. These counts move charge from anions to cations, so they compare only between sites with like neighbours, and to about 0.03 electron. In our tests an imbalance of under 0.2 electron followed the gradient poorly.", "Where the asymmetry is near 1, Vzz's sign and axis say little.", "The remaining notes are on the crystal's structure and ground state.", "The crystal's relaxation began in space group P-31c with 18 atoms in the primitive cell, and didn't keep that symmetry.", "The ground state's moments on plutonium are the spins alone, without the orbital moments that spin–orbit coupling brings. The real moments on plutonium, and their order, may be quite different, or they may vanish.", "The electrons with a U may settle in several states, and this is the lowest that a search found in this cell. An order of f orbitals can distort a crystal far more here than it really does.", "The ground state's band edges weren't searched for again with spin–orbit coupling, so its gap with that may be too wide.", "The crystal has moments on Ru, which has no U, and in our tests on such compounds so narrow a gap in r²SCAN+U was typically a seventh of HSE06's."]}, "run_times": {"this_property": ["r²SCAN+U single point with electric field gradients (36 atoms, 80 k-points, spin-polarised): 3.1 min on 16 vCPUs (Intel Xeon).", "r²SCAN+U single point (36 atoms, 80 k-points, spin-polarised): 4.6 min on 16 vCPUs (Intel Xeon).", "Together these used 2.0 vCPU-hours."]}}